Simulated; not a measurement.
{"property": "capture of carriers at a defect's level", "host": "zinc-blende ZnSe", "formula": "ZnSe", "space_group": "F-43m", "defect": "an interstitial Se", "symbol": "Se_i", "level": "(+1/0)", "series": ["Capture at the levels of Se_i in zinc-blende ZnSe", "Capture at the (+1/0) level of Se_i in zinc-blende ZnSe, alone and with a neighbouring defect", "Capture at the (+1/0) level of interstitials in zinc-blende ZnSe", "Capture at the (+1/0) level of interstitial Se, in several hosts"], "method": "Every value is calculated by DFT, and not measured, in our plane-wave PAW DFT code. Each is under its method's name: the screened hybrid HSE06; DD-r²SCAN, which is r²SCAN with a share of 1/ε∞ = 0.156 of unscreened exact exchange; the middle-range hybrid HISS; or plain r²SCAN, whose gap is too narrow. The cell has 216 sites, on r²SCAN's lattice, with one mean-value k-point and smooth cutoffs centred on 300 eV (HSE06 and HISS) and 360 eV (DD-r²SCAN and r²SCAN). The defect's runs and the band edges take large frozen cores for Se. Each charge's start came from a search of many sites, shapes and spins in r²SCAN and HSE06. HSE06 relaxed those starts. To find two states that a downhill path joins, one charge's structure is then given the other charge and relaxed. Each method relaxed both states at those spins, and followed each along the line through the minima, with closed shells kept unpolarised. Lower electronic states were searched for at both minima's structures, and not at the other points. The points take a looser SCF tolerance than the default, which moved a test's energy by under 0.2 meV. Where the carrier leaves its orbital on the defect, the difference of the two curves is extended as a straight line. Levels have Kumagai and Oba's correction (Phys. Rev. B 89, 195205), and count from that method's own band edges. The ions beyond the cell are added, as a second vibration that a point charge displaces, to the relaxation energies, Huang–Rhys factors, light, barriers and cross-sections. Cross-sections follow Alkauskas, Yan and Van de Walle (Phys. Rev. B 90, 075202), on each method's anharmonic curves. All take HSE06's electron–phonon coupling with the bands within 26 meV of the edge, uncorrected for the cell's charge, and a point charge's Sommerfeld factor at HSE06's harmonic mean mass. That analysis is by our own code. There is no spin–orbit coupling, dispersion term, vibrational entropy or narrowing of the gap by vibrations.", "lab_check": {"result": "This kind missed most of the marks that were set before it was compared with measurements. Only its levels passed. The figures are HSE06's, mostly for Si, Ge and GaN, and no gate oxide or silicon nitride was checked.", "levels": "Passed in HSE06 and DD-r²SCAN, and missed in the other two. 55 of 57 were found, and missed by 0.13 eV on average (10% of the gap), and by up to 0.67. DD-r²SCAN's missed by 0.13, HISS's by 0.18 and r²SCAN's by 0.28. Differences within a host missed by 0.14 eV, which is 90% of their mean size, though those over 0.2 eV had the right sign in 93% of pairs. The only three in oxides (Ga₂O₃ and ZnO) were all about 0.4 eV too shallow (34 to 71% of their depth). HSE06's gaps of GaN and AlN are 8% too narrow, and the other hybrids' 5 to 16% too wide. Oxides' gaps may be further off.", "relaxation_energies": "Missed. 20 were too large by 0.17 eV on average (53% of the measured mean), as an offset and not a factor, and the other hybrids' were larger still. In GaN about 0.07 eV of that comes from how the measured ones are defined. Changes within a host were good to 28%, and those over 0.1 eV had the right sign in 96% of pairs. Ten phonon energies were 37% too low, largely as they leave out the ions beyond the cell.", "light": "Missed. All 16 energies were too low, by 0.45 eV on average (17%; DD-r²SCAN's missed by 12% and HISS's by 11%) and by up to 1.3 in ZnO, though changes over 0.2 eV within a host all had the right sign. Ten widths in GaN were within 11% on average, but their order was unreliable.", "cross_sections": "Missed badly. 30 of 44 got a value. The 16 that release under three times their relaxation energy were off by a median factor of 10, and by up to 10⁵. The other 14 were off by a median factor of about 6,000, and by up to 10¹⁰ or more, nearly all too low, as were all 7 at attractive centres.", "barriers": "Missed. The cross-sections' own had a value for only 11, which missed by 0.02 eV on average, or as much as their size. Of the 16 classical barriers on the curves, 8 were under 0.1 eV, and the rest were 0.12 to 2.3 eV. So a high barrier or a small cross-section here doesn't show that the real capture is slow."}, "known_error": "A random sample, of 69 levels of 25 defects, was repeated in HSE06 in a cell about twice as large, at one k-point. In gaps over 2 eV the levels moved by 0.3% of the gap on average, the relaxation energies by 1.5% of their mean and the barriers by 5% of theirs. In narrower gaps those were 1.3%, 7% and 27%, the last mostly in a few cases. Cross-sections typically moved under twofold, but at worst by over 10⁵ (in Ge). By the later, fuller set of those repeats, about one in nine distances between the minima, and one in seven Huang–Rhys factors, moved by 10% or more. Searching 26 crossings in all coordinates changed their barriers by about 20% of their mean, and lowered 5 by over 0.1 eV. In a small cell, VASP's HSE06 repeated 172 sums of the two relaxation energies to 0.3% of their mean in the wider gaps, and to 0.5% in the narrower. In one more it ended in another electronic state, and was 55% higher. A barrier that rests on an extended curve is rough. Searching 47 defects again, with three times the random moves, found a state that was over 0.1 eV lower at 5 of their 154 stable charges (3%), all in oxides.", "definitions": "Q is the mass-weighted distance along the straight line from the higher charge's minimum (x = 0) to the lower's (x = 1). A charge's relaxation energy is its energy at the other's structure above its own minimum. Its phonon energy is from the cell's curvature along Q about that minimum, and its Huang–Rhys factor counts the phonons in its relaxation. A barrier on the curves is the least classical energy at which the two states meet, with the carrier at its band's edge. Tunnelling or a crossing off the line can make a real activation energy far lower, and a repulsive centre's field adds to it. Marcus's is (released − λ)²/4λ, for the mean relaxation energy λ, where the two are within twofold. A capture is inverted if it releases more than the final charge's relaxation energy. Light's energies are vertical ones, between the level and that band's edge. They're given where they lie in the gap and both charges keep the carrier on the defect, and don't show that it glows. A width is at half height, for a Gaussian. It takes one vibration along the line for all those in the cell, and so is narrower than they would give wherever soft and stiff ones both take part. A cross-section is for direct capture by many phonons alone, into one final structure, and is the coefficient over √(3kT/m), with the density-of-states mass. It leaves out capture through excited or hydrogen-like states, other vibrations, Auger capture and light, so a real one can be far larger. The carrier is taken to be in its band, though many oxides trap holes by themselves. A host's atom between the sites, with an empty site beside it, has sometimes just swung aside by about 1 Å, with its bonds whole. A small v is a vacancy.", "notes_with_values_in_HSE06_unless_they_name_another_method": ["Some of these results are doubtful; see the notes after them."], "band_gap_eV": {"HSE06": 2.42, "DD-r²SCAN": 2.81, "HISS": 2.86, "r²SCAN": 1.87}, "level_above_valence_band_eV": {"HSE06": 0.4, "DD-r²SCAN": 0.54, "HISS": 0.53, "r²SCAN": 0.14}, "distance_between_the_minima_u½Å": {"HSE06": 3.33, "DD-r²SCAN": 4.1, "HISS": 3.43, "r²SCAN": 3.78}, "longest_move_of_an_atom_Å": {"HSE06": 0.18, "DD-r²SCAN": 0.31, "HISS": 0.19, "r²SCAN": 0.28}, "part_of_each_relaxation_energy_from_ions_beyond_the_cell_eV": 0.06, "states": [{"charge": 1, "net_spin_μB": 1, "structure_in_HSE06": "One Se lies between the sites, with 1 Se at 2.26 Å and 2 Zn at 2.43 to 2.67 Å. One Se lies between the sites, with 1 Se at 2.26 Å and 2 Zn at 2.44 to 2.62 Å. A 4-fold site of Se is empty, 1.26 Å from the Se and 1.10 Å from the Se. Those two atoms are 2.26 Å apart.", "relaxation_is_a_rough_one_from_an_extended_curve_in": "r²SCAN", "relaxation_energy_eV": {"HSE06": 0.3, "DD-r²SCAN": 0.32, "HISS": 0.36, "r²SCAN": 0.25}, "phonon_energy_meV": {"HSE06": 13, "DD-r²SCAN": 12, "HISS": 14, "r²SCAN": 11}, "Huang_Rhys_factor": {"HSE06": 20.0, "DD-r²SCAN": 24.0, "HISS": 23.0, "r²SCAN": 19.0}}, {"charge": 0, "net_spin_μB": 0, "structure_in_HSE06": "One Se lies between the sites, with 1 Se at 2.32 Å and 2 Zn at 2.38 to 2.47 Å. One Se lies between the sites, with 1 Se at 2.32 Å and 2 Zn at 2.38 to 2.47 Å. A 4-fold site of Se is empty, 1.22 Å from the Se and 1.22 Å from the Se. Those two atoms are 2.32 Å apart.", "relaxation_energy_eV": {"HSE06": 0.36, "DD-r²SCAN": 0.41, "HISS": 0.42, "r²SCAN": 0.34}, "phonon_energy_meV": {"HSE06": 16, "DD-r²SCAN": 14, "HISS": 17, "r²SCAN": 13}, "Huang_Rhys_factor": {"HSE06": 21.0, "DD-r²SCAN": 27.0, "HISS": 23.0, "r²SCAN": 23.0}}], "electron_capture": {"reaction": "Se_i(+1) + e⁻ → Se_i(0)", "centre": "attractive", "energy_released_eV": {"HSE06": 2.02, "DD-r²SCAN": 2.27, "HISS": 2.33, "r²SCAN": 1.73}, "barrier_rests_on_an_extended_curve_in": "DD-r²SCAN", "barrier_on_the_curves_eV": {"DD-r²SCAN": "over 2.5"}, "Marcus's_barrier_eV": {"HSE06": 2.16, "DD-r²SCAN": "over 2.5", "HISS": 2.43, "r²SCAN": 1.79}, "emitted_light_eV": {"HSE06": 1.66, "DD-r²SCAN": 1.86, "HISS": 1.91, "r²SCAN": 1.4}, "its_width_at_0_K_eV": {"HSE06": 0.19, "DD-r²SCAN": 0.19, "HISS": 0.21, "r²SCAN": 0.17}, "absorbed_light_that_frees_the_carrier_eV": {"HSE06": 2.32, "DD-r²SCAN": 2.58, "HISS": 2.69}, "doubts_on_the_cross_section": "In HSE06 the capture releases over three times its relaxation energy, where one vibration gives far too little, and other routes usually take over. An attractive centre often captures much faster through its hydrogen-like states.", "direct_multiphonon_cross_section_at_300_K_cm²": {"HSE06": "under 1e-24", "HISS": "under 1e-24", "r²SCAN": "under 1e-24"}, "in_HSE06": {"coupling_eV_per_u½Å": 0.0014, "coupling_taken_at": "Se_i(0)", "Sommerfeld_factor_at_300_K": 6.3}}, "hole_capture": {"reaction": "Se_i(0) + h⁺ → Se_i(+1)", "centre": "neutral", "energy_released_eV": {"HSE06": 0.4, "DD-r²SCAN": 0.54, "HISS": 0.53, "r²SCAN": 0.14}, "barrier_rests_on_an_extended_curve_in": "HSE06, HISS and r²SCAN", "barrier_on_the_curves_eV": {"HSE06": 0.01, "DD-r²SCAN": 0.08, "HISS": 0.03, "r²SCAN": 0.01}, "Marcus's_barrier_eV": {"HSE06": 0.0, "DD-r²SCAN": 0.02, "HISS": 0.01, "r²SCAN": 0.02}, "emitted_light_eV": {"HSE06": 0.1, "DD-r²SCAN": 0.23, "HISS": 0.17}, "its_width_at_0_K_eV": {"DD-r²SCAN": 0.15}, "absorbed_light_that_frees_the_carrier_eV": {"HSE06": 0.76, "DD-r²SCAN": 0.95, "HISS": 0.95, "r²SCAN": 0.48}, "direct_multiphonon_cross_section_at_300_K_cm²": {"HSE06": 4.1e-16, "HISS": 2.5e-16, "r²SCAN": 2.8e-16}, "its_range_among_the_hybrids_in_decades": 0.2, "in_HSE06": {"coupling_eV_per_u½Å": 0.0018, "coupling_taken_at": "Se_i(+1)", "Sommerfeld_factor_at_300_K": 1.0, "coefficient_at_300_K_cm³_per_s": 5e-09, "cross_section_cm²": {"150 K": 5.7e-16, "450 K": 3.2e-16}, "its_activation_energy_near_300_K_eV": -0.02}}, "agreement_between_methods": {"the_level_lies": {"in the gap's lower half": "HSE06, DD-r²SCAN, HISS and r²SCAN"}, "the_lower_barrier_on_the_curves_is": {"the hole's": "HSE06, DD-r²SCAN, HISS and r²SCAN"}, "the_electron's_capture_is": {"inverted": "HSE06, DD-r²SCAN, HISS and r²SCAN"}, "the_hole's_capture_is": {"inverted": "HSE06, DD-r²SCAN and HISS", "not inverted": "r²SCAN"}, "range_of_λ_among_the_hybrids_as_percent_of_its_mean": 16}, "atoms_in_HSE06": {"orbital_that_takes_the_carrier": "By Löwdin's projections at x = 0.5 and one k-point, which can make like atoms differ, it has 36% on Se1 (mostly p) and 33% on Se2 (mostly p), and 2% on the half of the atoms that is furthest from the defect.", "bonds_and_near_distances_that_change_most_Å_from_+1_to_0": ["Zn4–Se2 2.670 → 2.471", "Zn3–Se1 2.615 → 2.472", "Zn2–Se1 2.444 → 2.378", "Se6–Zn4 2.425 → 2.487", "Se2–Se1 2.265 → 2.324", "Zn3–Se5 2.432 → 2.487"], "columns": "atom | place at x = 0, in Å from the defect's middle | move to x = 1, in Å | moments at x = 0 and 1, in μB | Bader charges likewise", "nearest_atoms": ["Se1 | -0.96 0.54 -0.10 | -0.08 0.08 -0.05 | 0.35 0.00 | -0.31 -0.50", "Se2 | 1.00 -0.58 -0.12 | -0.04 0.04 -0.04 | 0.32 0.00 | -0.28 -0.50", "Zn1 | 1.70 -1.59 1.98 | -0.06 0.03 -0.09 | 0.02 0.00 | 0.83 0.84", "Zn3 | -1.77 -1.52 -1.50 | 0.01 0.10 0.15 | 0.02 0.00 | 0.86 0.87", "Zn4 | 1.66 1.62 -1.47 | 0.02 -0.12 0.12 | 0.02 0.00 | 0.85 0.87", "Se3 | 2.93 -2.91 0.23 | 0.03 0.00 0.00 | 0.04 0.00 | -0.83 -0.85", "Se4 | -2.99 2.96 0.22 | -0.05 0.03 0.01 | 0.02 0.00 | -0.84 -0.85", "Se5 | -0.05 -2.80 -2.65 | -0.04 0.04 0.03 | 0.01 0.00 | -0.84 -0.84", "Se6 | -0.05 2.88 -2.65 | 0.07 -0.04 0.03 | 0.02 0.00 | -0.84 -0.84"]}, "curves_in_HSE06": {"columns": "x | Q in u½Å | the cell's energy in eV above its own minimum, of Se_i(+1) | of Se_i(0). Brackets mark a point that the curve leaves out, as one charge's electrons are changing their state there or before it, and a dash one that wasn't obtained.", "points": ["-3.43 | -11.42 | 2.602 | 4.713", "-2.51 | -8.35 | 1.399 | 3.087", "-1.62 | -5.41 | 0.594 | 1.823", "-0.77 | -2.56 | 0.135 | 0.881", "0.00 | 0.00 | 0.000 | 0.300", "0.25 | 0.83 | 0.015 | 0.173", "0.50 | 1.67 | 0.059 | 0.079", "0.75 | 2.50 | 0.135 | 0.020", "1.00 | 3.33 | 0.241 | 0.000", "1.66 | 5.55 | (0.664) | 0.155", "2.29 | 7.63 | – | 0.626", "2.88 | 9.60 | – | 1.426", "3.47 | 11.57 | – | 2.629"]}, "host_crystal": {"primitive_cell_Å": ["2.8333 -2.8333 0.0000", "-2.8333 0.0000 -2.8333", "2.8333 2.8333 0.0000"], "supercell_matrix": [[-3, 0, 3], [-3, 0, -3], [-3, -6, -3]], "nearest_image_Å": 17, "means_over_directions_in_r²SCAN": {"optical_permittivity": 6.41, "static_permittivity": 9.46, "mean_longitudinal_optical_phonon_meV": 31}, "masses_of_one_band_and_valley_in_HSE06": {"electron": {"density_of_states": 0.13, "harmonic_mean": 0.13}, "hole": {"density_of_states": 0.92, "harmonic_mean": 0.28}}}, "notes_on_the_results": {"notes_with_values_in_HSE06_unless_they_name_another_method": ["In DD-r²SCAN an atom ended over 0.25 Å from its start, so the values are for another structure than HSE06's."]}, "run_times": ["HSE06 relaxation and search for lower electronic states in our DFT code, 3 runs (217 atoms): 24 to 40 s each on one H100.", "HSE06 in our DFT code: both charges' relaxations, the points of both curves, and the searches for lower electronic states (217 atoms): 234 s on one H100.", "HSE06 relaxation of the perfect supercell, and band edges in the primitive cell, in our DFT code (216 atoms): 13 s on one H100.", "HSE06 electron–phonon couplings with the band edges in our DFT code (217 atoms): 179 s on one H100.", "DD-r²SCAN in our DFT code: both charges' relaxations, the points of both curves, and the searches for lower electronic states (217 atoms): 399 s on one H100.", "DD-r²SCAN relaxation of the perfect supercell, and band edges in the primitive cell, in our DFT code (216 atoms): 15 s on one H100.", "HISS in our DFT code: both charges' relaxations, the points of both curves, and the searches for lower electronic states (217 atoms): 283 s on one H100.", "HISS relaxation of the perfect supercell, and band edges in the primitive cell, in our DFT code (216 atoms): 26 s on one H100.", "r²SCAN in our DFT code: both charges' relaxations, the points of both curves, and the searches for lower electronic states (217 atoms): 1,851 s on 32 vCPUs (AMD EPYC 9755).", "r²SCAN relaxation of the perfect supercell, and band edges in the primitive cell, in our DFT code (216 atoms): 143 s on 32 vCPUs (Intel Xeon)."]}